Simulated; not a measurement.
{"material": "amorphous SiO₂/largely crystalline HfO₂ with an oxide layer of 75% V and 25% Sn", "family": "dipole layers between amorphous silica and largely crystalline hafnia", "design": {"dopant": "Sn", "codopant": "V", "share": 75}, "added_cations_1e14_per_cm2": {"Sn": 1.81, "V": 5.44}, "method": "Learned potentials made this structure. NEP89 quenched the two films, and PET-MAD relaxed them, and then, with every mass set to 25 u, melted the middle of the stack at 5000 K, held it at 3200 K for 4.5 ps, cooled it to 1400 K in 9 ps and then to 100 K, and relaxed it. r²SCAN at 500 eV (PAW, Γ point, dipole correction) then relaxed it for up to 12 steps, towards 0.12 eV/Å. Atoms tagged 0 stayed where the potentials put them, and those tagged 2 moved as one body. The undoped stacks' and crystalline oxides' values were calculated beforehand in the DFT code, with the same PAW files. A threshold shift is the vacuum step of a blank, which is the same stack with a layer of HfO₂, less this stack's.", "check_against_measurements": "This method missed its check: for six elements, differences between mean shifts were 0.32 V off, where 0.25 was allowed and predicting no change gives 0.44. That supports a large change's direction, and not its size. The other quantities are unchecked. No measured shift was compared for Sn. No measured shift was compared for V.", "limits": "There is no silicon channel, gate metal or fixed charge, and the layer was put at the interface by hand. The potentials have no explicit long-range electrostatics. PET-MAD's energies favour large dipoles more than r²SCAN's do, so it probably exaggerates differences between layers. The slab's free faces can set its gap. The melt's height is fixed by an assumed volume for each oxide, which the added thickness mostly repeats.", "note": "This is one small glass. Its step scatters from glass to glass by 0.6 to 1.2 V, depending on the layer, so only the mean of many is a prediction. A state's shares are as the DFT code divides it among the atoms, and another division would give other shares.", "zero_of_the_shifts": "The blank only adds HfO₂ to HfO₂, which should shift nothing, yet its vacuum step lies 0.26 ± 0.05 V from that of the stack with no layer, for an unknown cause. So the zero of these shifts is unsure by about that much, and those from the blank were mostly more negative than the measured ones. This layer's mean shift is negative from the blank and positive from the stack with no layer, so the calculation doesn't show which way it moves a threshold.", "threshold_shift_of_all_cells_V": {"mean": -0.144, "standard_error": 0.078, "cells": 119, "mean_from_the_stack_with_no_layer": 0.134}, "r2SCAN": {"vacuum_step_hafnia_less_silica_eV": -2.295, "slab_gap_eV": 2.537, "highest_filled_state_shares": {"O": 0.96, "Si": 0.04, "Hf": 0.0, "V": 0.0, "Sn": 0.0}, "lowest_empty_state_shares": {"O": 0.27, "Si": 0.0, "Hf": 0.03, "V": 0.69, "Sn": 0.0}, "threshold_shift_V": 0.867, "largest_force_left_eV_per_angstrom": 0.098, "dopants": {"Sn": {"effective_coordination_number": 5.19, "oxygen_bond_angstrom": 2.04, "share_of_its_oxygens_on_Si": 0.44, "share_of_its_oxygens_on_Hf": 0.33}, "V": {"effective_coordination_number": 3.78, "oxygen_bond_angstrom": 1.706, "share_of_its_oxygens_on_Si": 0.35, "share_of_its_oxygens_on_Hf": 0.35}}, "Si_O_Si_bridges": 40, "oxygens_on_one_Si": 16, "O_O_bonds": 0}, "structure_from_the_learned_potentials": {"cell_angstrom": [10.5, 10.5, 30.0], "elements": "O Si Si Si O O O Si O O O Si Si O Si O Si Si Si O Si O O Si O O O Si Si O O O O O Si O O Si O O Si O O O O Si O O Si O O O O Si O Si O O O Si Si O O Si O O O O O O O O O O O O O O O Hf O O O Hf O O O Hf O O Hf O Hf O O O O Hf O O O Hf O O Hf O O Hf Hf Hf O O O Hf O Hf O O O O O Hf Hf Hf Hf O O O Hf Hf O O Hf O O O Hf Hf Hf O Hf O O O O O O V V Sn O O Sn V O O O V O O O O O O O O V O V O O", "tags": "001111000001101110010001101001100011101001111100110101001111100011011110122121111112121212212111211222211221211221212212121221111222122211212221111111111111111111111111111", "positions_angstrom": [[3.377, 3.662, 5.983], [4.443, 4.417, 6.967], [6.835, 6.131, 9.185], [5.472, 4.783, 18.941], [4.343, 6.361, 10.557], [1.79, 6.603, 11.339], [4.053, 10.207, 8.432], [3.452, 9.07, 7.429], [10.32, 10.194, 5.796], [0.429, 7.787, 7.08], [9.6, 4.135, 7.294], [3.809, 1.231, 13.963], [4.857, 0.35, 9.688], [0.727, 4.237, 5.339], [9.053, 7.552, 16.913], [5.235, 1.909, 9.398], [0.706, 7.809, 11.232], [1.226, 7.245, 8.428], [0.24, 4.218, 8.413], [10.42, 6.678, 16.504], [5.361, 7.169, 6.911], [0.87, 9.965, 8.251], [9.397, 2.346, 5.306], [7.34, 8.3, 14.444], [0.796, 1.35, 10.077], [4.699, 8.564, 6.524], [7.607, 1.211, 11.783], [9.644, 3.925, 5.707], [10.428, 0.563, 8.926], [3.526, 1.463, 15.558], [8.988, 0.222, 9.612], [4.219, 6.012, 6.844], [7.773, 5.666, 7.939], [6.551, 6.678, 5.919], [3.412, 3.67, 12.107], [4.746, 3.506, 11.247], [10.319, 3.73, 9.883], [0.819, 9.331, 6.751], [4.645, 5.051, 17.599], [2.749, 7.837, 8.266], [1.814, 3.294, 6.186], [7.633, 6.751, 10.462], [5.31, 0.826, 13.586], [5.091, 7.546, 17.458], [8.575, 4.564, 16.981], [3.007, 9.648, 12.055], [6.019, 4.172, 6.574], [0.948, 5.666, 8.524], [7.75, 0.036, 10.664], [6.333, 10.215, 9.92], [9.992, 1.498, 7.673], [7.406, 7.441, 13.079], [1.41, 1.772, 5.775], [5.117, 3.517, 9.679], [2.364, 9.515, 6.3], [7.235, 5.285, 6.429], [3.845, 0.024, 10.953], [2.22, 3.46, 11.017], [0.398, 7.894, 9.662], [0.756, 2.793, 10.832], [8.238, 7.624, 11.684], [4.112, 3.984, 8.491], [5.928, 7.349, 8.439], [10.37, 1.303, 6.092], [6.288, 4.646, 9.619], [0.411, 8.925, 14.854], [1.483, 3.366, 7.784], [8.132, 9.189, 11.43], [2.871, 0.035, 13.397], [0.204, 2.769, 12.345], [1.478, 9.182, 11.67], [8.346, 4.826, 5.313], [8.295, 7.035, 18.212], [3.292, 5.226, 22.877], [10.29, 10.475, 22.874], [8.434, 1.212, 20.977], [6.79, 7.753, 22.687], [5.157, 1.449, 20.97], [1.515, 2.824, 17.238], [0.223, 4.472, 17.131], [4.994, 7.058, 21.053], [9.67, 3.267, 18.587], [1.804, 0.018, 17.384], [10.291, 3.752, 24.262], [1.586, 6.52, 21.146], [8.54, 2.458, 24.634], [8.482, 3.923, 13.413], [1.541, 1.088, 23.156], [5.824, 8.58, 14.961], [5.04, 7.71, 24.642], [3.292, 3.75, 24.259], [7.108, 9.398, 17.327], [5.043, 1.087, 23.156], [3.499, 5.135, 12.828], [1.227, 8.723, 19.955], [3.595, 9.576, 19.961], [3.29, 2.499, 22.673], [8.464, 10.246, 18.827], [8.023, 9.829, 14.4], [1.545, 4.898, 24.693], [3.291, 10.472, 22.871], [8.541, 6.344, 23.174], [1.54, 2.458, 24.627], [1.405, 3.655, 20.297], [7.776, 2.659, 17.097], [8.541, 10.154, 24.69], [10.292, 5.228, 22.881], [6.912, 7.664, 20.517], [10.29, 9.007, 24.269], [1.723, 0.054, 19.39], [6.696, 3.675, 18.67], [5.041, 2.457, 24.628], [10.284, 2.503, 22.675], [8.471, 5.103, 19.068], [5.042, 4.897, 24.692], [10.343, 7.315, 20.415], [10.282, 7.754, 22.688], [8.538, 7.711, 24.649], [8.886, 8.798, 20.146], [6.79, 2.501, 22.674], [6.5, 5.93, 19.447], [8.54, 1.091, 23.159], [6.967, 2.483, 20.57], [5.043, 6.339, 23.17], [6.792, 3.75, 24.262], [10.29, 0.718, 19.303], [6.433, 9.453, 19.83], [8.502, 3.79, 20.716], [5.026, 0.274, 19.207], [3.291, 9.006, 24.266], [6.793, 5.226, 22.879], [1.542, 10.153, 24.687], [10.248, 2.504, 20.423], [5.04, 10.153, 24.688], [1.538, 7.711, 24.641], [8.543, 4.899, 24.694], [3.138, 7.729, 20.6], [3.114, 2.821, 20.588], [6.791, 9.005, 24.268], [4.659, 4.095, 20.156], [1.541, 6.34, 23.17], [6.792, 10.473, 22.874], [3.289, 7.751, 22.685], [8.538, 6.429, 21.008], [8.185, 7.496, 15.555], [9.588, 9.093, 17.24], [6.878, 2.305, 15.442], [5.622, 8.934, 16.715], [3.376, 6.354, 17.295], [9.724, 10.413, 15.545], [0.857, 1.133, 15.24], [2.804, 7.712, 16.198], [7.195, 1.252, 13.74], [1.208, 7.496, 15.409], [9.148, 1.519, 14.242], [1.594, 1.249, 21.064], [6.954, 1.292, 18.768], [3.459, 6.608, 11.844], [4.659, 10.232, 17.288], [3.796, 8.255, 12.421], [8.92, 1.033, 17.008], [0.029, 3.91, 15.191], [10.387, 5.783, 19.03], [2.131, 5.335, 16.823], [3.322, 1.53, 19.075], [2.944, 6.738, 18.84], [1.995, 1.419, 16.421], [9.829, 7.378, 11.968], [9.802, 3.14, 13.816], [3.316, 2.609, 13.293], [1.43, 6.601, 14.135]]}, "structure_after_r2SCAN": {"cell_angstrom": [10.5, 10.5, 30.0], "elements": "O Si Si Si O O O Si O O O Si Si O Si O Si Si Si O Si O O Si O O O Si Si O O O O O Si O O Si O O Si O O O O Si O O Si O O O O Si O Si O O O Si Si O O Si O O O O O O O O O O O O O O O Hf O O O Hf O O O Hf O O Hf O Hf O O O O Hf O O O Hf O O Hf O O Hf Hf Hf O O O Hf O Hf O O O O O Hf Hf Hf Hf O O O Hf Hf O O Hf O O O Hf Hf Hf O Hf O O O O O O V V Sn O O Sn V O O O V O O O O O O O O V O V O O", "tags": "001111000001101110010001101001100011101001111100110101001111100011011110122121111112121212212111211222211221211221212212121221111222122211212221111111111111111111111111111", "positions_angstrom": [[3.377, 3.662, 5.983], [4.443, 4.417, 6.967], [6.829, 6.124, 9.166], [5.271, 4.126, 18.844], [4.305, 6.355, 10.584], [1.78, 6.611, 11.425], [4.053, 10.207, 8.432], [3.452, 9.07, 7.429], [10.32, 10.194, 5.796], [0.429, 7.787, 7.08], [9.6, 4.135, 7.294], [3.808, 1.084, 13.993], [4.883, 0.341, 9.66], [0.727, 4.237, 5.339], [8.897, 6.978, 16.912], [5.249, 1.907, 9.403], [0.707, 7.812, 11.216], [1.226, 7.245, 8.428], [0.24, 4.218, 8.413], [10.257, 6.099, 16.521], [5.361, 7.169, 6.911], [0.87, 9.965, 8.251], [9.397, 2.346, 5.306], [7.257, 7.816, 14.437], [0.823, 1.346, 10.051], [4.699, 8.564, 6.524], [7.496, 1.075, 11.796], [9.644, 3.925, 5.707], [10.428, 0.563, 8.926], [3.428, 1.152, 15.589], [9.029, 0.151, 9.677], [4.219, 6.012, 6.844], [7.773, 5.666, 7.939], [6.551, 6.678, 5.919], [3.471, 3.621, 12.216], [4.72, 3.507, 11.235], [10.373, 3.733, 9.906], [0.819, 9.331, 6.751], [4.497, 4.352, 17.459], [2.749, 7.837, 8.266], [1.814, 3.294, 6.186], [7.696, 6.709, 10.398], [5.231, 0.412, 13.659], [4.925, 6.87, 17.323], [8.405, 3.99, 16.991], [2.989, 9.656, 11.999], [6.019, 4.172, 6.574], [0.948, 5.666, 8.524], [7.728, -0.056, 10.643], [6.361, 10.188, 9.804], [9.992, 1.498, 7.673], [7.418, 7.112, 13.004], [1.41, 1.772, 5.775], [5.112, 3.514, 9.677], [2.364, 9.515, 6.3], [7.235, 5.285, 6.429], [3.904, -0.005, 10.94], [2.184, 3.363, 11.258], [0.381, 7.864, 9.656], [0.741, 2.745, 10.87], [8.235, 7.538, 11.662], [4.112, 3.984, 8.491], [5.928, 7.349, 8.439], [10.37, 1.303, 6.092], [6.273, 4.653, 9.625], [0.282, 8.346, 14.873], [1.483, 3.366, 7.784], [7.968, 9.099, 11.488], [2.733, 0.111, 13.271], [0.033, 2.573, 12.31], [1.471, 9.204, 11.574], [8.346, 4.826, 5.313], [8.199, 6.457, 18.256], [3.093, 4.539, 22.789], [10.092, 9.788, 22.786], [8.234, 0.522, 20.89], [6.592, 7.066, 22.599], [4.95, 0.791, 20.879], [1.311, 2.216, 17.282], [0.053, 3.886, 17.155], [4.799, 6.377, 20.973], [9.435, 2.595, 18.543], [1.667, -0.594, 17.29], [10.093, 3.065, 24.175], [1.376, 5.882, 21.063], [8.341, 1.771, 24.546], [8.26, 3.404, 13.547], [1.343, 0.401, 23.069], [5.705, 8.015, 14.879], [4.842, 7.023, 24.554], [3.093, 3.063, 24.172], [6.907, 8.746, 17.304], [4.844, 0.4, 23.069], [3.538, 5.119, 12.88], [1.044, 8.009, 19.749], [3.403, 8.908, 19.881], [3.091, 1.812, 22.586], [8.282, 9.601, 18.807], [7.904, 9.348, 14.461], [1.346, 4.211, 24.606], [3.093, 9.785, 22.783], [8.343, 5.657, 23.086], [1.342, 1.771, 24.54], [1.214, 2.969, 20.236], [7.646, 2.058, 17.104], [8.343, 9.468, 24.603], [10.094, 4.541, 22.793], [6.712, 7.005, 20.429], [10.092, 8.32, 24.182], [1.539, -0.63, 19.281], [6.503, 3.018, 18.646], [4.843, 1.77, 24.541], [10.085, 1.816, 22.588], [8.272, 4.455, 19.059], [4.843, 4.21, 24.604], [10.137, 6.679, 20.322], [10.084, 7.068, 22.6], [8.34, 7.024, 24.561], [8.682, 8.179, 20.166], [6.591, 1.814, 22.586], [6.288, 5.3, 19.312], [8.342, 0.404, 23.072], [6.776, 1.808, 20.5], [4.845, 5.652, 23.082], [6.594, 3.063, 24.174], [10.116, 0.05, 19.246], [6.219, 8.793, 19.784], [8.308, 3.108, 20.685], [4.835, -0.393, 19.109], [3.093, 8.319, 24.178], [6.595, 4.539, 22.791], [1.344, 9.466, 24.6], [10.066, 1.825, 20.354], [4.842, 9.466, 24.601], [1.34, 7.024, 24.553], [8.345, 4.212, 24.607], [2.947, 7.052, 20.506], [2.931, 2.133, 20.501], [6.593, 8.318, 24.18], [4.421, 3.461, 20.046], [1.343, 5.654, 23.083], [6.594, 9.786, 22.786], [3.09, 7.064, 22.598], [8.335, 5.756, 20.923], [8.033, 6.935, 15.544], [9.422, 8.515, 17.235], [6.796, 1.803, 15.426], [5.446, 8.293, 16.628], [3.254, 5.685, 17.198], [9.65, 9.872, 15.521], [0.787, 0.592, 15.214], [2.673, 7.065, 16.123], [7.133, 0.805, 13.728], [1.045, 6.87, 15.404], [9.11, 0.982, 14.174], [1.425, 0.553, 20.976], [6.764, 0.633, 18.701], [3.457, 6.59, 11.895], [4.458, 9.579, 17.186], [3.731, 8.258, 12.447], [8.765, 0.419, 16.962], [-0.114, 3.35, 15.212], [10.21, 5.082, 18.999], [1.956, 4.726, 16.732], [3.14, 0.867, 18.971], [2.875, 6.016, 18.777], [1.896, 0.879, 16.422], [9.831, 7.419, 11.965], [9.644, 2.672, 13.813], [3.606, 2.589, 13.44], [1.168, 5.965, 14.126]]}, "run_times": ["melt and quench of 2 cells with the learned potential PET-MAD, 64 runs (171 atoms): 2,137 to 6,844 s each on 4 vCPUs (AMD EPYC, Intel Xeon).", "r²SCAN relaxation, 128 runs (171 atoms): 112 to 1,856 s each on 16 vCPUs (AMD EPYC, Intel Xeon).", "HSE06 single point, 4 runs (171 atoms): 634 to 1,281 s each on 16 vCPUs (AMD EPYC, Intel Xeon)."]}